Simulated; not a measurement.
{"formula": "BaIrP", "space_group": "P2_13", "property": "plasma frequency and Fermi velocity", "method": {"name": "r²SCAN", "program": "The DFT code and BoltzTraP2 26.3.1", "known_error": "In our tests on 28 metals, its plasma frequencies missed the measured ones by 13% in the median and were mostly too high, most of all in the magnets Fe and FeSn, at 1.7 and 2.6 times the measured."}, "notes": ["BoltzTraP2 interpolated the bands from 48 irreducible k-points. The sums over the Fermi surface are at 300 K, without spin–orbit coupling. The plasma frequency is Drude's, unscreened. All electrons are taken to have one mean free path λ, which isn't calculated. Correlations that make electrons heavier are left out.", "The remaining notes are on the crystal's structure and ground state.", "A real form can lie above another if it is made at high pressure or temperature. DFT can also misrank two forms, as r²SCAN puts rutile above anatase, and hcp Co above bcc."], "caution": "The crystal's structure or ground state is in some doubt; see the notes after the results.", "structure": {"cell": {"a": 6.502}, "sites": [["Ba", "4a", 0.1203, 0.1203, 0.1203], ["Ir", "4a", 0.8475, 0.8475, 0.8475], ["P", "4a", 0.4031, 0.4031, 0.4031]], "relaxed_in": "r²SCAN", "starting_structure": "a calculated one from the Materials Project"}, "values": {"plasma_frequency_eV": 2.41, "rms_fermi_velocity_1e5_m_per_s": 4.3, "resistivity_times_mean_free_path_1e-16_ohm_m2": 37.8}, "ground_state": {"method": "r²SCAN", "program": "dft", "energy_above_hull_meV_per_atom": 19, "magnetic_order": "none"}, "notes_on_the_results": {"notes": ["The remaining notes are on the crystal's structure and ground state.", "The crystal lies 19 meV per atom above another structure of this formula, one built by analogy with a form of BaPdP, in space group Cmce."]}, "run_times": {"this_property": ["r²SCAN single point with band energies (12 atoms, 250 k-points, bands at 22 k-points): 13 s on 4 vCPUs (AMD EPYC).", "r²SCAN single point with band energies, 2 runs (12 atoms, 250 k-points): 8 s (bands at 48 k-points) and 37 s (bands at 320 k-points) on 16 vCPUs (AMD EPYC).", "BoltzTraP2, band interpolation and Boltzmann transport, 2 runs (12 atoms, 5 bands): 3 s (22 irreducible k-points) and 3 s (48 irreducible k-points) on 4 vCPUs (AMD EPYC).", "Together these used 13 vCPU-minutes."]}}